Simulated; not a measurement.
{"formula": "Sc4Ru2PdIn", "space_group": "R-3m", "property": "optical response and colour of a metal", "method": {"name": "r²SCAN", "program": "dft", "known_error": "In our tests on 21 metals, its reflectance near 633 nm missed the measured one by 4 percentage points in the median, but by 19 to 28 in copper, TiN and AuAl₂, and in an earlier test by 38 in VN."}, "notes": ["The spectrum is that of independent particles, without local fields or spin–orbit coupling. The free electrons' damping isn't calculated, but taken as 0.1 eV. The transitions between bands are smeared by 0.1 eV, and their lifetimes, which would smooth peaks and dips, are left out.", "A reflectance is a flat surface's at normal incidence, and the colour is that of its mirror reflection in daylight. They and ε are means over polarisations. The film is free-standing and has that mean ε, and the sunlight is AM1.5G. The sphere is far smaller than the wavelength, and a value for a range is a mean over photon energy. The dip is the lowest clear local minimum from 390 to 750 nm, and its place is only rough.", "The lowest plasmon is taken as the first energy at which ε₁ rises through zero with an ε₂ under 2, or under 5 if that zero is sharp. The strongest peak of energy loss can lie far higher. Over 8 eV ε₁ often grazes zero, so the plasmon can be many eV wide, and another zero could have counted. Its energy hasn't been tested against measurement."], "values": {"unscreened_plasma_energy_of_free_electrons_eV": 3.83, "least_unscreened_plasma_energy_over_polarisations_eV": 3.63, "polarisation_of_plasmon_and_onset": "none, as they are those of the mean ε", "lowest_plasmon_eV": 13.03, "interband_onset_eV": null, "reflectance_percent": {"450 nm": 41, "550 nm": 44, "633 nm": 43, "650 nm": 43}, "permittivity_at_633_nm": {"ε1": 1.8, "ε2": 12}, "dip_in_reflectance": {"wavelength_nm": 440, "reflectance_percent": 41}, "interband_ε2": {"0.5 eV": 121, "0.75 eV": 61, "1 eV": 38, "1.25 eV": 20, "1.5 eV": 14, "2 eV": 12, "3 eV": 13, "5 eV": 10}, "colour_CIELAB": {"L*": 72, "a*": -2, "b*": 3, "C*": 3}, "sunlight_absorbed_by_an_opaque_piece_percent": 42, "daylight_through_a_10_nm_film_percent": 33, "width_of_hyperbolic_range_eV": 0.0, "absorption_of_a_small_sphere_in_water_um2_per_um3": {"400 to 700 nm": 17, "700 to 1350 nm": 7.4}, "mean_interband_ε2_from_800_to_2500_nm": 44}, "structure": {"cell": {"a": 4.657, "c": 22.94}, "sites": [["Sc", "6c", 0, 0, 0.1196], ["Sc", "6c", 0, 0, 0.3711], ["Ru", "6c", 0, 0, 0.249], ["Pd", "3a", 0, 0, 0], ["In", "3b", 0, 0, 0.5]], "relaxed_in": "r²SCAN", "starting_structure": "a calculated one from the Alexandria database"}, "ground_state": {"method": "r²SCAN", "program": "dft", "energy_above_hull_meV_per_atom": 97, "magnetic_order": "none"}, "notes_on_the_results": {"notes": ["The free electrons' plasma energy is 3.83 eV (3.9 across c and 3.6 along c). The mean ε₁ first rises through zero at 1.83 eV, but with an ε₂ of 11 that is too damped to count as a plasmon. The lowest zero that is sharp, or has little loss, is the plasmon at 13.03 eV.", "Up to 8 eV, the mean ε₂ of the transitions between bands has local peaks of 129 at 0.4 eV and 14 at 4.2 eV. It is already over 1 at 0.3 eV, the lowest energy that is looked at, so no onset is given. A clear window, in which it stays under 1 just above the plasmon, is looked for only where the plasmon lies under 5 eV.", "At 633 nm, depending on the polarisation, it reflects 44% across c and 41% along c, a contrast of 3 points.", "Between 0.5 and 5 eV, a small sphere of it in water absorbs with its most prominent peak at 1.76 eV, where its cross-section for each volume is 18 μm² per μm³ and ε is −3.3 + 9.6i for the polarisation that absorbs most. By 5 eV that cross-section has risen further, to 54. The sphere's plasmon needs ε₁ near −3.5 and a small ε₂.", "From 0.32 eV to 0.37 eV, ε₁ is negative for one polarisation and positive for another, and that is the widest of several such stretches. But to count as hyperbolic it has to be larger in size than ε₂ in both, and no such range is 0.05 eV wide. Within that stretch it comes nearest at 0.35 eV, where ε is −28 + 140i across c and 3.6 + 150i along c."]}, "run_times": {"this_property": ["r²SCAN single point with independent-particle optics (8 atoms, 500 k-points, 132 bands, k·p interpolation between the k-points): 1.8 min on 4 vCPUs (Intel Xeon)."]}}